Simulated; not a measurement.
{"material": "amorphous SiO₂/largely crystalline HfO₂ with an oxide layer of 50% Bi and 50% La", "family": "dipole layers between amorphous silica and largely crystalline hafnia", "design": {"dopant": "La", "codopant": "Bi", "share": 50}, "added_cations_1e14_per_cm2": {"Bi": 3.63, "La": 3.63}, "method": "Learned potentials made this structure. NEP89 quenched the two films, and PET-MAD relaxed them, and then, with every mass set to 25 u, melted the middle of the stack at 5000 K, held it at 3200 K for 4.5 ps, cooled it to 1400 K in 9 ps and then to 100 K, and relaxed it. r²SCAN at 500 eV (PAW, Γ point, dipole correction) then relaxed it for up to 12 steps, towards 0.12 eV/Å. Atoms tagged 0 stayed where the potentials put them, and those tagged 2 moved as one body. The undoped stacks' and crystalline oxides' values were calculated beforehand in the DFT code, with the same PAW files. A threshold shift is the vacuum step of a blank, which is the same stack with a layer of HfO₂, less this stack's.", "check_against_measurements": "This method missed its check: for six elements, differences between mean shifts were 0.32 V off, where 0.25 was allowed and predicting no change gives 0.44. That supports a large change's direction, and not its size. The other quantities are unchecked. No measured shift was compared for Bi.", "limits": "There is no silicon channel, gate metal or fixed charge, and the layer was put at the interface by hand. The potentials have no explicit long-range electrostatics. PET-MAD's energies favour large dipoles more than r²SCAN's do, so it probably exaggerates differences between layers. The slab's free faces can set its gap. The melt's height is fixed by an assumed volume for each oxide, which the added thickness mostly repeats.", "note": "This is one small glass. Its step scatters from glass to glass by 0.6 to 1.2 V, depending on the layer, so only the mean of many is a prediction. A state's shares are as the DFT code divides it among the atoms, and another division would give other shares.", "zero_of_the_shifts": "The blank only adds HfO₂ to HfO₂, which should shift nothing, yet its vacuum step lies 0.26 ± 0.05 V from that of the stack with no layer, for an unknown cause. So the zero of these shifts is unsure by about that much, and those from the blank were mostly more negative than the measured ones.", "threshold_shift_of_all_cells_V": {"mean": -0.727, "standard_error": 0.077, "cells": 128, "mean_from_the_stack_with_no_layer": -0.463}, "r2SCAN": {"vacuum_step_hafnia_less_silica_eV": 0.175, "slab_gap_eV": 3.32, "highest_filled_state_shares": {"Si": 0.0, "O": 0.95, "Hf": 0.05, "Bi": 0.0, "La": 0.0}, "lowest_empty_state_shares": {"Si": 0.02, "O": 0.44, "Hf": 0.03, "Bi": 0.41, "La": 0.1}, "threshold_shift_V": -1.78, "largest_force_left_eV_per_angstrom": 0.088, "dopants": {"Bi": {"effective_coordination_number": 3.23, "oxygen_bond_angstrom": 2.133, "share_of_its_oxygens_on_Si": 0.5, "share_of_its_oxygens_on_Hf": 0.25}, "La": {"effective_coordination_number": 5.49, "oxygen_bond_angstrom": 2.44, "share_of_its_oxygens_on_Si": 0.56, "share_of_its_oxygens_on_Hf": 0.33}}, "Si_O_Si_bridges": 40, "oxygens_on_one_Si": 17, "O_O_bonds": 0}, "structure_from_the_learned_potentials": {"cell_angstrom": [10.5, 10.5, 30.0], "elements": "Si Si O O Si O O Si O Si Si Si O O O O Si Si O O O O Si O O O O O Si O Si O O O O O Si O Si O Si O O O O O O O O O Si O Si Si Si Si O Si O O O O O Si Si O O O O O O Si O Hf O Hf O O O O O O O O O Hf O Hf Hf O O O O O O Hf Hf O Hf Hf O O O O O O Hf Hf O Hf Hf Hf O O Hf O Hf O O Hf O Hf O O Hf Hf O Hf O O O O O O Hf O O O O Hf O Hf O O O Bi O O O O Bi O O O O La O Bi La La Bi O O La", "tags": "01100001000110100010110101011010010101101011100000010111000111101101010122212111112121121221121211112112222111212221222222221211222111221122111111111111111111111111", "positions_angstrom": [[4.136, 7.156, 6.508], [3.526, 9.497, 17.519], [7.771, 2.987, 11.493], [8.192, 3.64, 8.826], [0.783, 10.255, 6.16], [3.46, 0.611, 9.192], [5.888, 6.121, 8.727], [4.065, 6.332, 11.68], [10.328, 5.417, 8.105], [1.398, 2.364, 6.654], [1.23, 7.497, 6.079], [7.853, 8.029, 13.638], [8.037, 7.538, 12.068], [1.045, 3.868, 6.23], [2.49, 2.82, 10.069], [9.166, 0.664, 9.025], [3.33, 0.616, 7.585], [4.938, 7.411, 9.124], [5.323, 5.821, 12.506], [4.761, 0.127, 7.046], [3.977, 2.741, 13.743], [7.69, 9.624, 13.73], [5.347, 4.935, 7.705], [3.28, 0.977, 11.834], [4.253, 4.158, 8.614], [8.864, 7.644, 14.859], [7.31, 9.97, 7.261], [1.298, 6.355, 10.066], [9.174, 6.819, 11.176], [4.71, 5.647, 6.389], [8.648, 3.672, 10.355], [0.608, 2.029, 8.035], [0.932, 1.259, 5.525], [1.036, 0.694, 10.305], [3.703, 7.352, 8.067], [3.492, 5.087, 10.851], [5.804, 9.42, 7.33], [4.854, 2.888, 11.082], [6.096, 5.807, 13.948], [8.168, 1.87, 6.88], [10.468, 1.567, 9.437], [9.794, 10.191, 6.756], [3.709, 8.109, 18.417], [8.783, 1.669, 13.61], [3.613, 10.463, 18.835], [0.265, 6.257, 5.636], [1.03, 7.616, 7.709], [5.348, 8.243, 6.261], [2.071, 10.156, 7.178], [5.714, 8.797, 8.833], [7.937, 3.423, 7.253], [10.063, 2.837, 10.358], [8.584, 0.428, 7.504], [2.574, 1.223, 10.403], [3.832, 3.716, 10.111], [1.314, 6.11, 11.695], [6.418, 3.913, 7.076], [10.377, 4.962, 6.543], [2.784, 7.264, 5.651], [4.513, 7.493, 10.664], [10.485, 6.99, 12.131], [8.908, 5.206, 10.954], [7.186, 0.858, 16.606], [0.256, 6.779, 8.874], [4.479, 1.973, 12.426], [7.507, 5.059, 14.042], [2.973, 2.084, 6.955], [9.477, 7.429, 9.682], [0.846, 8.879, 5.309], [1.079, 4.672, 12.344], [8.918, 4.305, 6.298], [8.461, 1.485, 17.568], [3.531, 0.37, 24.627], [10.151, 7.368, 23.163], [6.017, 2.119, 22.863], [8.625, 5.494, 20.576], [6.015, 5.618, 22.871], [1.788, 5.481, 18.992], [7.418, 3.782, 20.672], [4.671, 3.968, 21.008], [3.421, 3.69, 16.462], [1.736, 2.075, 18.974], [0.766, 9.116, 22.871], [7.002, 6.02, 19.54], [0.763, 5.619, 22.877], [0.606, 7.127, 19.3], [7.322, 1.996, 18.735], [2.238, 2.119, 24.255], [0.663, 3.788, 19.399], [8.78, 3.867, 24.632], [8.74, 2.124, 22.668], [6.398, 7.43, 14.165], [6.422, 9.186, 18.721], [3.493, 2.126, 22.671], [7.165, 0.593, 20.862], [10.151, 3.868, 23.16], [3.216, 1.986, 20.51], [4.579, 0.298, 21.03], [8.481, 2.021, 20.625], [5.875, 0.486, 19.46], [6.016, 9.117, 22.868], [9.748, 5.338, 18.869], [9.963, 3.874, 21.034], [3.492, 9.116, 22.675], [3.529, 3.868, 24.63], [8.738, 5.617, 22.675], [2.237, 5.617, 24.26], [2.997, 9.146, 20.521], [0.75, 2.618, 14.382], [5.614, 7.395, 19.089], [2.237, 9.117, 24.259], [0.462, 0.476, 19.313], [8.78, 0.371, 24.622], [8.778, 7.368, 24.634], [7.486, 9.117, 24.256], [9.84, 7.127, 20.845], [10.154, 0.369, 23.155], [6.338, 3.867, 24.681], [3.488, 5.617, 22.674], [7.488, 2.119, 24.252], [3.528, 7.367, 24.628], [4.904, 0.369, 23.157], [6.341, 0.37, 24.681], [1.088, 3.867, 24.687], [3.208, 5.543, 20.59], [7.486, 5.617, 24.258], [9.938, 0.59, 20.959], [5.923, 3.937, 19.325], [1.091, 0.369, 24.682], [1.088, 7.37, 24.691], [6.338, 7.369, 24.684], [4.682, 10.032, 16.497], [2.75, 6.415, 15.995], [2.018, 0.379, 20.888], [4.9, 3.868, 23.156], [8.74, 9.114, 22.673], [4.775, 2.242, 19.111], [2.135, 9.46, 16.68], [0.766, 2.12, 22.868], [4.901, 7.366, 23.157], [1.161, 9.08, 19.269], [4.378, 5.492, 16.842], [4.656, 7.444, 20.908], [2.147, 3.774, 20.814], [9.709, 2.323, 18.935], [7.644, 0.737, 12.137], [5.786, 1.168, 12.951], [0.025, 7.337, 17.227], [2.668, 6.772, 12.436], [9.198, 2.419, 16.396], [9.051, 5.954, 16.361], [5.001, 5.198, 14.932], [4.48, 5.486, 18.948], [0.031, 5.289, 15.121], [5.794, 7.023, 17.068], [9.448, 3.957, 13.355], [2.098, 7.281, 20.76], [1.305, 7.841, 15.594], [2.312, 4.309, 14.507], [6.775, 9.118, 16.275], [10.165, 1.057, 15.098], [5.949, 4.071, 17.288], [9.39, 0.137, 17.875], [5.172, 2.312, 15.981]]}, "structure_after_r2SCAN": {"cell_angstrom": [10.5, 10.5, 30.0], "elements": "Si Si O O Si O O Si O Si Si Si O O O O Si Si O O O O Si O O O O O Si O Si O O O O O Si O Si O Si O O O O O O O O O Si O Si Si Si Si O Si O O O O O Si Si O O O O O O Si O Hf O Hf O O O O O O O O O Hf O Hf Hf O O O O O O Hf Hf O Hf Hf O O O O O O Hf Hf O Hf Hf Hf O O Hf O Hf O O Hf O Hf O O Hf Hf O Hf O O O O O O Hf O O O O Hf O Hf O O O Bi O O O O Bi O O O O La O Bi La La Bi O O La", "tags": "01100001000110100010110101011010010101101011100000010111000111101101010122212111112121121221121211112112222111212221222222221211222111221122111111111111111111111111", "positions_angstrom": [[4.136, 7.156, 6.508], [3.261, 9.697, 17.361], [7.728, 3.057, 11.466], [8.192, 3.64, 8.826], [0.783, 10.255, 6.16], [3.46, 0.611, 9.192], [5.888, 6.121, 8.727], [4.017, 6.335, 11.652], [10.328, 5.417, 8.105], [1.398, 2.364, 6.654], [1.23, 7.497, 6.079], [7.725, 8.102, 13.551], [7.98, 7.591, 11.994], [1.045, 3.868, 6.23], [2.469, 2.822, 10.042], [9.166, 0.664, 9.025], [3.33, 0.616, 7.585], [4.938, 7.411, 9.124], [5.307, 5.8, 12.411], [4.761, 0.127, 7.046], [3.849, 2.833, 13.714], [7.53, 9.692, 13.622], [5.347, 4.935, 7.705], [3.271, 0.997, 11.822], [4.253, 4.158, 8.614], [8.735, 7.745, 14.767], [7.31, 9.97, 7.261], [1.289, 6.379, 10.06], [9.146, 6.873, 11.142], [4.71, 5.647, 6.389], [8.645, 3.715, 10.353], [0.608, 2.029, 8.035], [0.932, 1.259, 5.525], [1.027, 0.697, 10.296], [3.703, 7.352, 8.067], [3.429, 5.109, 10.809], [5.804, 9.42, 7.33], [4.817, 2.923, 11.084], [5.985, 5.868, 13.894], [8.168, 1.87, 6.88], [10.459, 1.58, 9.443], [9.794, 10.191, 6.756], [3.447, 8.274, 18.188], [8.744, 1.661, 13.5], [3.286, 10.628, 18.709], [0.265, 6.257, 5.636], [1.03, 7.616, 7.709], [5.348, 8.243, 6.261], [2.071, 10.156, 7.178], [5.714, 8.797, 8.833], [7.937, 3.423, 7.253], [10.045, 2.851, 10.352], [8.584, 0.428, 7.504], [2.562, 1.231, 10.395], [3.801, 3.732, 10.105], [1.259, 6.158, 11.69], [6.418, 3.913, 7.076], [10.377, 4.962, 6.543], [2.784, 7.264, 5.651], [4.474, 7.507, 10.647], [10.457, 7.09, 12.087], [8.906, 5.254, 10.929], [7.043, 1.064, 16.376], [0.256, 6.779, 8.874], [4.411, 2.042, 12.442], [7.385, 5.115, 14.07], [2.973, 2.084, 6.955], [9.465, 7.454, 9.637], [0.846, 8.879, 5.309], [0.97, 4.734, 12.332], [8.918, 4.305, 6.298], [8.243, 1.701, 17.452], [3.152, 0.596, 24.5], [9.771, 7.594, 23.037], [5.638, 2.344, 22.736], [8.295, 5.7, 20.458], [5.635, 5.843, 22.744], [1.449, 5.69, 18.876], [7.086, 3.975, 20.526], [4.298, 4.19, 20.887], [3.255, 3.896, 16.441], [1.397, 2.292, 18.84], [0.386, 9.342, 22.744], [6.659, 6.251, 19.487], [0.384, 5.844, 22.75], [0.28, 7.355, 19.18], [6.997, 2.09, 18.567], [1.858, 2.345, 24.128], [0.322, 4.002, 19.272], [8.4, 4.093, 24.505], [8.361, 2.349, 22.541], [6.272, 7.497, 14.053], [6.155, 9.407, 18.617], [3.114, 2.351, 22.544], [6.77, 0.822, 20.785], [9.771, 4.094, 23.034], [2.87, 2.217, 20.386], [4.204, 0.519, 20.907], [8.111, 2.2, 20.504], [5.523, 0.679, 19.352], [5.636, 9.343, 22.741], [9.403, 5.535, 18.725], [9.615, 4.079, 20.896], [3.112, 9.342, 22.548], [3.149, 4.093, 24.503], [8.358, 5.843, 22.548], [1.857, 5.842, 24.133], [2.657, 9.371, 20.416], [0.638, 2.638, 14.375], [5.317, 7.637, 18.986], [1.857, 9.342, 24.132], [0.149, 0.682, 19.212], [8.4, 0.596, 24.495], [8.398, 7.594, 24.507], [7.106, 9.342, 24.129], [9.488, 7.343, 20.7], [9.774, 0.594, 23.028], [5.959, 4.092, 24.554], [3.109, 5.843, 22.547], [7.108, 2.345, 24.125], [3.149, 7.593, 24.502], [4.524, 0.594, 23.03], [5.961, 0.596, 24.554], [0.709, 4.092, 24.56], [2.857, 5.764, 20.457], [7.106, 5.842, 24.132], [9.575, 0.796, 20.824], [5.581, 4.179, 19.244], [0.711, 0.595, 24.555], [0.708, 7.596, 24.564], [5.958, 7.594, 24.557], [4.472, 10.316, 16.438], [2.546, 6.564, 15.835], [1.666, 0.607, 20.756], [4.52, 4.093, 23.029], [8.36, 9.34, 22.546], [4.458, 2.456, 18.995], [1.924, 9.634, 16.438], [0.386, 2.346, 22.741], [4.521, 7.592, 23.031], [0.855, 9.293, 19.11], [4.183, 5.734, 16.731], [4.3, 7.708, 20.768], [1.788, 3.994, 20.688], [9.339, 2.51, 18.787], [7.52, 0.794, 12.082], [5.724, 1.279, 12.999], [-0.199, 7.49, 17.094], [2.632, 6.787, 12.415], [9.02, 2.612, 16.268], [8.824, 6.058, 16.287], [4.828, 5.335, 14.845], [4.166, 5.727, 18.83], [-0.15, 5.353, 15.106], [5.608, 7.248, 16.964], [9.323, 3.974, 13.385], [1.754, 7.503, 20.627], [1.065, 7.959, 15.437], [2.139, 4.382, 14.509], [6.566, 9.334, 16.164], [10.007, 1.116, 15.124], [5.761, 4.322, 17.234], [9.158, 0.321, 17.707], [5.023, 2.493, 15.976]]}, "run_times": ["melt and quench of 2 cells with the learned potential PET-MAD, 64 runs (164 atoms): 2,328 to 7,603 s each on 4 vCPUs (AMD EPYC, Intel Xeon).", "r²SCAN relaxation, 128 runs (164 atoms): 131 to 1,027 s each on 16 vCPUs (AMD EPYC, Intel Xeon).", "HSE06 single point, 4 runs (164 atoms): 417 to 1,067 s each on 16 vCPUs (AMD EPYC, Intel Xeon)."]}